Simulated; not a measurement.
{"formula": "Bi2CoO5", "space_group": "C2/c", "property": "magnetic ground state among collinear orders", "method": {"name": "r²SCAN+U (U = 2.3 eV on Co)", "program": "dft", "known_error": "On oxides and halides with a U in our tests, it told rightly whether a magnet has a net moment or is an antiferromagnet in 158 of 184, missed measured ordered moments by 0.3 μB on average, and gave an order to 10 of 11 that really have none. Its competing phases and elements may have used any of our builds. Put on one zero, their energies agreed within 0.13 meV per atom in nine of ten, but about one magnetic run in fifty ended in another state."}, "notes": ["The moments are spins alone, and a site's is that within a sphere whose radius is about 0.4 of its atom's shortest bond.", "A label such as Bi2 counts that element's sites, in the structure's order.", "The values with spin–orbit coupling rest on a further run, with no atom moved and the spins started along c. All the others leave it out.", "In our tests on oxides, the gap in r²SCAN with a U missed measured ones by 0.5 eV on average, and was about as often too wide as too narrow."], "caution": "Some of these results are doubtful; see the notes after them.", "values": {"magnetic_order": "antiferromagnetic", "kind_of_order_is_decided_in_this_method": true, "net_moment_μB_per_formula_unit": 0.0, "site_moments_μB": {"Bi2": [0.04, -0.04], "Co": [2.76, -2.76], "O2": [0.15, -0.15], "O3": [0.16, -0.16], "O4": [0.15, -0.15], "O5": [0.13, -0.13]}, "with_spin_orbit": {"sizes_of_spin_moments_μB": {"Co": 2.75, "O": {"from": 0.02, "to": 0.16}}}, "without_it_on_the_same_k_points": {"sizes_of_spin_moments_μB": {"Co": 2.76, "O": {"from": 0.02, "to": 0.16}}}, "list_of_orders": [{"order": "the ground state's order (spins opposed in all of the Co–Co pairs at 4.04 Å, none at 4.29 Å and all at 5.64 Å)", "energy_meV_per_magnetic_atom": -38}, {"order": "spins opposed in none of the Co–Co pairs at 4.04 Å, half at 4.29 Å and 2/3 at 5.64 Å", "energy_meV_per_magnetic_atom": -36}, {"order": "spins opposed in all of the Co–Co pairs at 4.04 Å, none at 4.29 Å and 2/3 at 5.64 Å", "energy_meV_per_magnetic_atom": -36}, {"order": "spins opposed in all of the Co–Co pairs at 4.04 Å, all at 4.29 Å and 1/3 at 5.64 Å", "energy_meV_per_magnetic_atom": -22}, {"order": "parallel spins", "energy_meV_per_magnetic_atom": 0}]}, "structure": {"cell": {"a": 15.696, "b": 6.93, "c": 10.835, "beta": 123.01}, "sites": [["Bi", "8f", 0.0365, 0.2309, 0.4801], ["Bi", "8f", 0.1413, 0.38, 0.8468], ["Co", "8f", 0.1974, 0.1152, 0.3059], ["O", "8f", 0.0106, 0.3614, 0.8822], ["O", "8f", 0.0957, 0.0263, 0.1154], ["O", "8f", 0.1289, 0.3063, 0.3291], ["O", "8f", 0.1837, 0.367, 0.684], ["O", "8f", 0.2125, 0.0869, 0.9321]], "relaxed_in": "r²SCAN+U (U = 2.3 eV on Co)", "starting_structure": "a calculated one from the Alexandria database"}, "ground_state": {"method": "r²SCAN+U", "program": "dft", "energy_above_hull_meV_per_atom": 133}, "notes_on_the_results": {"notes": ["By their coarse meshes of k-points, the list's energies can be several meV off.", "Spins are opposed in all of the Co–Co pairs at 4.04 Å and in none at 4.29 Å. The spins form alternating (101) layers, 3.0 Å apart.", "This is the lowest state found from 11 collinear starts. The list's distances and energies, per Co, are from rougher runs with fewer k-points, on the structure relaxed from parallel spins. With the two compared states relaxed and with the full k-points, this state lies 39 meV per Co below parallel spins. The list leaves out further states, from −14.9 up.", "By our own fit to the orders' energies, the couplings compete. So a non-collinear order, which this search leaves out, may be lower.", "The electrons with a U may settle in several states, and this is the lowest that a search found in this cell.", "The ground state's band edges weren't searched for again with spin–orbit coupling, so its gap with that may be too wide."]}}